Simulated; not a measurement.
{"property": "adsorption energy", "adsorbate": "B2H6", "adsorbate_name": "diborane", "adsorbate_formula": "H6B2", "surface": "bare monoclinic HfO₂(001)", "series": ["Adsorption of B2H6 on monoclinic HfO₂(001), changing how the surface is ended"], "definition": "The energy of the slab with one adsorbate, less those of the relaxed clean slab and the free adsorbate, so that a negative one means binding. It has no zero-point, thermal or spin–orbit term.", "method": "Plane-wave PAW DFT, with a dipole correction and Gaussian smearing of 0.01 eV, extrapolated to none. r²SCAN+rVV10 relaxed the slabs at a cutoff of 570 eV with the Γ point. rev-vdW-DF2, RPBE-D3, HSE06-D3 and ωB97M-V are self-consistent single points on those structures, at 510 eV (570 for ωB97M-V). D3 is the dftd3 library's, with zero damping for RPBE and Becke–Johnson damping for HSE06. The free adsorbate is in a box, at Γ. The DFT code's cutoffs are the middle of a smooth edge, and its single points have its search for lower electronic states. The slab's runs have no spin, and that with the adsorbate was tested for a magnetic state.", "slab": "The slab was cut from the bulk crystal, with 4 trilayers, of which the lowest is held. Its back is bare and relaxed. Its cell has 64 O and 32 Hf, and one adsorbate on one side, which is 0.95 per nm².", "search": "The learned potential PET-MAD with D3 proposed poses from 80 starts and 48 further moves, and a second search proposed other sites for a product. DFT took a few steps in 11 trials, and went on to relax 3. The search was for the whole molecule, and didn't look for its reactions, whose products may lie much lower. Starts were put in contact, so a barrier may lie between the gas and a structure here.", "known_errors": "Against 25 measured energies of small molecules on bare MgO, TiO₂ and ZnO, r²SCAN+rVV10 passed our check. It missed them by 0.12 eV on average (20% of their mean), always binding too strongly, and changes between like cases by 0.08 eV (23%). The other methods' errors in the energies were 9% in rev-vdW-DF2, 17% in RPBE-D3, 24% in HSE06-D3 and 19% in ωB97M-V. None of those adsorbates had B, so this case counts as unchecked. In 76 adsorptions of molecules on silicon and, less often, its oxide and nitride, mostly weak ones, the mean differences from our values corrected to CCSD(T) were 8% (0.05 eV) for r²SCAN+rVV10, 10% for rev-vdW-DF2, 12% for ωB97M-V, 15% for RPBE-D3 and 17% for HSE06-D3. In 70 random cases, two searches that were at least as thorough as this one differed by over 0.05 eV in five (by up to 1.2 eV, or about 50%), and in a sixth only one of them found a minimum with the molecule whole. So a lower structure is missed in a few per cent or more. In 25 cases, 1.3 to 2 times the area moved the energy by 0.02 eV on average (1%), and 0.19 at most. In 27 cases on nine crystalline faces, a slab half as thick again moved it by 0.01 eV on average (1%) and 0.08 at most, but on rutile TiO₂(110) the thickness moved it by up to 0.3 eV (12%).", "notes": ["The energies here count from a higher, metastable form."], "adsorption_energy_eV": {"r²SCAN+rVV10": -0.91, "rev-vdW-DF2": -0.67, "RPBE-D3": -0.55, "HSE06-D3": -0.97, "ωB97M-V": -0.8}, "agreement": "The 5 functionals agree on the sign. They span 0.42 eV, or 46% of r²SCAN+rVV10's value.", "lower_product_from_another_start": {"about": "So in r²SCAN+rVV10 the whole adsorbate is at best metastable. The barrier to this wasn't calculated and may be high, and other products may lie lower.", "binding": "It is split into BH2 (bonded to the surface's Hf and O) and BH4 (bonded to the surface's Hf). Within the adsorbate 2 B–H bonds opened. Within the slab 1 Hf–O bond opened and 1 Hf–O bond formed.", "energy_from_the_same_zero_eV": {"r²SCAN+rVV10": -2.52, "rev-vdW-DF2": -2.12, "RPBE-D3": -1.78, "HSE06-D3": -2.62, "ωB97M-V": -2.58}}, "in_r²SCAN+rVV10": {"geometry": {"about": "A bond here is a distance within 0.4 Å of the sum of two covalent radii, or 0.3 Å with H.", "binding": "1 of its H is bonded to 1 Hf of the surface. Within the slab 1 Hf–O bond opened and 1 Hf–O bond formed.", "bonds_to_the_surface": {"adsorbate H (which had bonds to 1 B) to surface Hf (which had bonds to 5 O)": {"ang": [2.2], "bond_index_ICOBI": [0.1]}}, "height_of_its_lowest_B_over_the_outermost_O_ang": 1.57, "its_most_changed_bonds_free_and_adsorbed_ang": {"B–H": [[1.188, 1.222], [1.313, 1.333], [1.313, 1.331], [1.188, 1.199]]}, "largest_move_in_the_slab_but_for_H_ang": {"O": 1.81}, "shortest_distance_to_its_periodic_images_ang": 7.15}, "parts_of_the_energy_eV": {"straining_the_slab": 0.3, "straining_the_adsorbate": 0.09, "joining_the_two_in_those_shapes": -1.3}, "rVV10's_term_within_the_whole_eV": -0.27, "bader_charges_e": {"net_on_the_adsorbate's_atoms": 0.03, "at_its_closest_bonds_before_and_after": {"adsorbate H (which had bonds to 1 B)": [-0.61, -0.66], "surface Hf (which had bonds to 5 O)": [2.65, 2.58]}}, "dipole_of_the_free_adsorbate_debye": 0.0, "shift_of_the_vacuum_level_on_adsorption_eV": -0.37, "other_relaxed_structures": [{"binding": "1 of its H is bonded to 1 Hf of the surface; 1 of its B is bonded to 1 Hf of the surface.", "closest_bonds": ["adsorbate H (which had bonds to 1 B) to surface Hf (which had bonds to 5 O), 2.24 Å", "adsorbate B (which had bonds to 4 H) to surface Hf (which had bonds to 5 O), 2.79 Å"], "energy_from_the_same_zero_eV": -0.62}], "structure": {"about": "In Å, from the slab's nearest atom, with z along the outward normal.", "cell_ang": [[10.179, 0.0, 0.0], [0.0, 10.368, 0.0], [0.0, 0.0, 31.0]], "adsorbate": ["B -2.00 1.93 1.81", "H -1.42 2.37 2.74", "H -1.25 0.98 1.25", "H -2.47 2.69 1.01", "B -2.32 0.28 1.54", "H -2.97 -0.03 0.55", "H -2.97 1.14 2.29", "H -2.01 -0.65 2.21"], "nearest_atoms_of_the_slab": ["O 0.00 0.00 0.00", "Hf -3.63 1.57 -0.82", "O -4.84 2.69 0.13", "O -2.17 2.61 -1.55", "O -4.14 -0.14 -1.80", "O 0.45 2.77 0.08", "O -1.92 5.26 -0.20", "Hf -0.71 3.92 -1.03", "O -4.63 -2.59 0.07", "O -2.06 -2.44 -1.43", "Hf 1.48 1.19 -0.75", "Hf -5.75 -1.29 -1.05", "Hf -0.22 -1.55 -1.16", "O -1.35 -0.47 -2.80"]}}, "orbital_levels_from_the_vacuum_eV": {"about": "A thin slab's edges differ from a thick crystal's, and may be those of either face. An empty level within 1.2 eV of the vacuum is left out.", "r²SCAN+rVV10": {"clean_slab_over_the_whole_zone": {"highest_filled": -7.39, "lowest_empty": -3.16}, "free_adsorbate": {"highest_filled": -8.14, "lowest_empty": -1.6}, "with_the_adsorbate_on_the_mesh": {"highest_filled": -7.0, "lowest_empty": -2.78, "shares_of_those_on_the_adsorbate": [0.01, 0.0]}}, "HSE06": {"clean_slab_over_the_whole_zone": {"highest_filled": -8.09, "lowest_empty": -2.76}, "free_adsorbate": {"highest_filled": -8.85, "lowest_empty": -1.37}, "with_the_adsorbate_on_the_mesh": {"highest_filled": -7.71, "lowest_empty": -2.4, "shares_of_those_on_the_adsorbate": [0.01, 0.0]}}}, "runs_below": "They are those on the slab with its adsorbate, and any that ran out of memory. The references' had like inputs, and are left out with their warnings. The first steps were stopped after six on purpose, which the DFT code can call a failure.", "run_times": ["search for poses with the learned potential PET-MAD-S 1.6.0 and D3 (104 atoms): 757 s on 16 vCPUs (Intel Xeon).", "r²SCAN+rVV10 first steps from several poses in the DFT code, 4 runs (104 atoms): 204 to 527 s each on 8 vCPUs (Intel Xeon).", "r²SCAN+rVV10 relaxation, 3 runs (104 atoms): 117 to 389 s each on 8 vCPUs (Intel Xeon).", "relaxations with a learned potential, and not DFT (104 atoms): 19 s on one shared H100.", "r²SCAN+rVV10 single point, 3 runs (104 atoms): 208 to 445 s each on 8 vCPUs (AMD EPYC, Intel Xeon).", "rev-vdW-DF2 and RPBE single points, 2 runs (104 atoms): 55 to 85 s each on 8 vCPUs (AMD EPYC, Intel Xeon).", "HSE06 single point, 2 runs (104 atoms): 889 to 1,331 s each on 8 vCPUs (Intel Xeon).", "run in the DFT code that needed more memory, 2 runs: 1,118 to 1,366 s each on 8 vCPUs (Intel Xeon).", "ωB97M-V single point, 2 runs (104 atoms): 2,787 to 2,923 s each on 16 vCPUs (Intel Xeon)."]}